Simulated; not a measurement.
{"formula": "Na2MgCrH6", "space_group": "P4/mmm", "property": "plasma frequency and Fermi velocity", "method": {"name": "r²SCAN", "program": "The DFT code and BoltzTraP2 26.3.1", "known_error": "In our tests on 28 metals, its plasma frequencies missed the measured ones by 13% in the median and were mostly too high, most of all in the magnets Fe and FeSn, at 1.7 and 2.6 times the measured."}, "notes": ["BoltzTraP2 interpolated the bands from 637 irreducible k-points. The sums over the Fermi surface are at 300 K, without spin–orbit coupling. The plasma frequency is Drude's, unscreened. All electrons are taken to have one mean free path λ, which isn't calculated. Correlations that make electrons heavier are left out.", "These are the figures of the magnetic order that is given, and can change much with that order.", "The remaining notes are on the crystal's structure and ground state.", "r²SCAN can give a metal moments that are too large, or that the real one lacks, and can choose the wrong order.", "r²SCAN puts the magnetic metals Cr, Fe and Co too low in energy beside many of their compounds, so this crystal's energy above the hull may be too high."], "caution": "Some of these results are doubtful; see the notes after them.", "values": {"plasma_frequency_eV": 2.66, "rms_fermi_velocity_1e5_m_per_s": 6.61, "resistivity_times_mean_free_path_1e-16_ohm_m2": 48.0, "lowest_plasma_frequency_eV": 0.1, "highest_plasma_frequency_eV": 3.26, "resistivity_times_mean_free_path_along_best_axis_1e-16_ohm_m2": 32.0, "resistivity_times_mean_free_path_along_worst_axis_1e-16_ohm_m2": null}, "structure": {"cell": {"a": 3.782, "c": 7.397}, "sites": [["Na", "2g", 0, 0, 0.2622], ["Mg", "1c", 0.5, 0.5, 0], ["Cr", "1d", 0.5, 0.5, 0.5], ["H", "2e", 0, 0.5, 0.5], ["H", "2f", 0, 0.5, 0], ["H", "2h", 0.5, 0.5, 0.2613]], "relaxed_in": "r²SCAN", "starting_structure": "a calculated one, made by putting other elements into a structure from the Materials Project or the Crystallography Open Database and relaxing it with the learned potential PET-OMat"}, "ground_state": {"method": "r²SCAN", "program": "dft", "energy_above_hull_meV_per_atom": 38, "magnetic_order": "antiferromagnetic", "kind_of_order_is_decided_in_this_method": false}, "notes_on_the_results": {"notes": ["The plasma frequency is 3.26 eV in the ab plane and 0.10 along c, with a root mean square of 2.66. On their own k-mesh, these sums have 0.066 states per eV and atom at the Fermi level.", "The resistivity times λ is 32.0 × 10⁻¹⁶ Ω m² in the ab plane and 28000 along c, with a harmonic mean of 48.0. A product of over 999 isn't given as a value, since it is only rough, and the k-mesh's noise can make it far too low.", "A plasma frequency under 0.2 eV may be mostly the k-mesh's noise.", "The remaining notes are on the crystal's structure and ground state.", "The magnetic order is undecided, since the lowest states are too close to rank with confidence."]}, "run_times": {"this_property": ["r²SCAN single point with band energies, 7 runs (20 atoms, 400 k-points, spin-polarised): from 5 s (bands at 45 k-points) to 39 s (bands at 637 k-points) on 16 vCPUs, summing to 2.4 min.", "BoltzTraP2, band interpolation and Boltzmann transport, 4 runs (20 atoms, 6 bands): from 5 s (45 irreducible k-points) to 6 s (637 irreducible k-points) on 4 vCPUs (Intel Xeon), summing to 22 s.", "Together these used 40 vCPU-minutes."]}}